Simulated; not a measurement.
{"formula": "CrAsSe4", "space_group": "C2/m", "property": "one free layer's structure and bands, and the energy to peel it off the crystal", "method": {"name": "r²SCAN+rVV10", "program": "dft", "known_error": "Layers with moments or a Hubbard U are all but untested against measurement, and in our tests of r²SCAN+rVV10 on others its exfoliation energies lay within the wide scatter of measurements for three crystals and 35% under the one measurement for a fourth, and of gapless layers only graphene has been compared, whose work function it put 0.3 eV too low."}, "notes": ["The layer's values leave out spin–orbit coupling.", "The free layer keeps the order of spins that it has within the crystal, and no other was tried.", "r²SCAN can give a metal moments that the real one lacks, so the layer's may be false, and so may the bands that it has with them.", "The shortest contact between the crystal's layers is Se–Se.", "The layer was relaxed with about 14 Å of vacuum between its images, keeping its symmetry, and wasn't tested for distortions or unstable vibrations. Its cell is converged to about 0.3% by its stress, with any steps made between relaxations in fixed cells.", "The space group and the ground state are the bulk crystal's, as are the sizes of the errors in the later notes, though their warnings about the method hold for the layer too.", "The remaining notes are on the crystal's structure and ground state.", "Without a U, r²SCAN+rVV10 can turn an insulating sulfide or selenide with moments into a metal, as r²SCAN did GaV₄S₈ in our tests, though most such metals had no gap in HSE06 either.", "r²SCAN+rVV10 can give a metal moments that are too large, or that the real one lacks, and can choose the wrong order."], "caution": "Some of these results are doubtful; see the notes after them.", "values": {"exfoliation_energy_meV_per_Å2": 19.6, "exfoliation_energy_meV_per_atom": 74, "exfoliation_energy_from_a_better_stacking_meV_per_Å2": 19.9, "layer_band_gap_eV": 0.0, "layer_states_at_fermi_level_per_eV_per_atom": 0.26, "layer_work_function_eV": 5.84, "layer_magnetic_order": "ferromagnetic", "layer_net_moment_μB_per_formula_unit": 2.5, "layer_thickness_between_outermost_nuclei_Å": 2.97, "layer_strain_when_freed_percent": {"least": -1.5, "greatest": -0.7}, "layer_spacing_in_the_crystal_Å": 5.82, "shortest_contact_between_layers_Å": 3.52}, "structure": {"free_layer": {"layer_group_in_its_standard_setting": "p2/m11", "cell": {"a": 3.488, "b": 6.317, "gamma": 90.0}, "columns": ["element", "x", "y", "height_Å", "moment_within_its_sphere_μB"], "atoms": [["Cr", 0.0, 0.0, 0.0, 2.66], ["As", 0.5, 0.5, 0.0, 0.03], ["Se", 0.0, 0.3168, -1.483, -0.03], ["Se", 0.5, 0.8318, -1.443, -0.14], ["Se", 0.5, 0.1682, 1.443, -0.14], ["Se", 0.0, 0.6832, 1.483, -0.03]], "relaxed_in": "r²SCAN+rVV10"}, "bulk_crystal": {"cell": {"a": 13.144, "b": 3.542, "c": 6.365, "beta": 117.61}, "sites": [["Cr", "2a", 0, 0, 0], ["As", "2d", 0, 0.5, 0.5], ["Se", "4i", 0.1265, 0, 0.8033], ["Se", "4i", 0.3791, 0, 0.7179]], "relaxed_in": "r²SCAN+rVV10", "starting_structure": "a calculated one from the Alexandria database"}}, "ground_state": {"method": "r²SCAN+rVV10", "program": "dft", "energy_above_hull_meV_per_atom": 56, "magnetic_order": "ferromagnetic", "kind_of_order_is_decided_in_this_method": false}, "notes_on_the_results": {"notes": ["By an estimate from runs of rigid layers, the crystal would gain 0.2 meV/Å² by sliding its layers to another stacking.", "The remaining notes are on the crystal's structure and ground state.", "The magnetic order is undecided, since the lowest states are too close to rank with confidence."]}, "run_times": {"this_property": ["r²SCAN+rVV10 single point, 11 runs (6 atoms, spin-polarised): from 14 s (144 k-points, cell with vacuum) to 1.8 min (1,728 k-points) on 16 vCPUs (AMD EPYC), summing to 13 min.", "r²SCAN+rVV10 relaxation in a fixed cell, 4 runs (6 atoms, 144 k-points, spin-polarised, cell with vacuum): from 16 s (4 steps) to 28 s (5 steps) on 16 vCPUs (AMD EPYC), summing to 89 s.", "r²SCAN+rVV10 single point with band energies (6 atoms, 144 k-points, bands at 182 k-points, spin-polarised, cell with vacuum): 29 s on 16 vCPUs (AMD EPYC).", "Together these used 4.1 vCPU-hours."]}}